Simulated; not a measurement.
{"material": "amorphous Zn₄₂Sn₃₇In₂₁ oxide", "nominal_atomic_percent": {"In": 8.48, "O": 59.6, "Sn": 14.95, "Zn": 16.97}, "how_its_cells_were_made": "The learned potential PET-MAD-S 1.6 cooled 6 melts of about 100 atoms (starting temperature 3100 to 3700 K) at 77 to 610 K/ps, with its pressure corrected to DFT's, to 45% of their starting temperature, and then to 300 K in a few ps. VASP, in r²SCAN+rVV10 without spin, then relaxed each glass's atoms and volume at 0 K. Springs kept the hot anions from pairing. So fast a quench leaves more disorder than a real glass has, and the composition may really crystallise or unmix.", "cell": "Number 5 of 6. One cell's values scatter about the glass's.", "atoms_in_the_cell": {"In": 8, "O": 59, "Sn": 15, "Zn": 17}, "structure": {"method": "A learned potential's quench, last relaxed in r²SCAN+rVV10 by our DFT code.", "cubic_cell_side_angstrom": 10.667, "positions_angstrom": {"In": [[7.45, 4.93, 10.61], [7.63, 7.23, 8.17], [5.15, 1.09, 3.97], [10.52, 8.89, 0.04], [2.38, 0.43, 1.28], [9.68, 0.95, 6.74], [5.4, 10.37, 0.73], [3.14, 6.14, 1.74]], "O": [[10.12, 8.97, 2.11], [5.86, 3.44, 10.38], [8.96, 7.99, 6.7], [6.03, 9.89, 4.41], [0.68, 4.2, 3.89], [5.19, 6.8, 3.81], [6.32, 7.39, 6.3], [4.14, 10.44, 2.53], [8.65, 8.36, 9.8], [6.22, 2.01, 2.38], [6.91, 9.43, 7.69], [5.72, 2.17, 5.72], [9.25, 3.1, 2.6], [9.08, 5.49, 9.15], [2.54, 3.2, 5.93], [4.8, 8.98, 9.92], [5.04, 4.78, 5.9], [3.16, 9.47, 7.83], [6.19, 8.65, 1.76], [8.16, 5.47, 6.44], [3.78, 8.51, 5.23], [6.29, 6.22, 9.36], [8.19, 1.07, 8.15], [3.7, 2.51, 3.52], [1.08, 9.37, 4.29], [0.95, 6.38, 1.56], [3.29, 0.54, 5.49], [10.39, 6.57, 3.97], [0.55, 10.11, 7.24], [0.02, 4.12, 0.5], [7.17, 3.67, 7.94], [3.75, 6.72, 7.78], [10.16, 0.18, 9.95], [3.67, 6.59, 10.42], [5.89, 5.75, 1.35], [2.99, 8.02, 2.42], [1.61, 1.86, 10.51], [10.49, 2.7, 8.19], [3.9, 3.55, 8.24], [0.37, 4.85, 6.8], [8.73, 2.91, 5.96], [7.85, 7.76, 3.91], [3.3, 4.17, 1.51], [7.12, 0.6, 0.0], [5.14, 1.14, 8.37], [2.36, 1.57, 8.01], [0.84, 7.57, 9.25], [4.14, 1.33, 0.51], [8.57, 0.27, 2.56], [1.81, 4.74, 9.31], [0.17, 1.41, 5.02], [8.53, 5.81, 1.69], [8.41, 2.86, 10.52], [1.98, 9.57, 10.5], [7.22, 4.48, 3.98], [1.35, 7.53, 6.31], [1.04, 1.01, 2.66], [8.86, 10.31, 5.21], [2.96, 5.84, 4.63]], "Sn": [[10.29, 10.6, 3.63], [4.48, 6.73, 5.89], [2.92, 8.04, 9.26], [6.85, 3.92, 5.85], [6.92, 6.14, 2.99], [2.16, 9.48, 6.0], [4.01, 1.95, 6.81], [1.71, 3.55, 7.77], [7.35, 9.07, 5.71], [8.01, 1.89, 1.6], [4.64, 8.68, 3.38], [10.29, 4.96, 2.28], [6.82, 2.1, 9.17], [1.1, 5.82, 5.22], [9.19, 4.18, 7.61]], "Zn": [[8.29, 10.16, 9.25], [1.98, 1.88, 4.27], [4.84, 3.06, 1.45], [5.11, 9.81, 8.13], [4.48, 5.28, 8.95], [0.26, 5.75, 9.93], [9.85, 3.01, 4.42], [5.57, 7.35, 0.17], [8.94, 6.71, 5.21], [1.3, 0.22, 8.98], [10.32, 2.2, 10.21], [8.09, 9.0, 2.33], [10.66, 8.18, 7.55], [3.61, 2.11, 9.58], [3.77, 4.09, 4.51], [0.97, 7.92, 2.9], [1.91, 3.7, 0.36]]}}, "density": {"method": "The volume that VASP's r²SCAN+rVV10 gave after the learned potential's quench.", "known_error": "It was 4% from the measured density (root mean square) in 45 oxide glasses and dense films.", "g_per_cm3": 6.51}, "thermal_conductivity": {"method": "Calculated by the harmonic theory of Allen and Feldman, in r²SCAN+rVV10 without spin, by our plane-wave PAW DFT code. That relaxed the cell's atoms again at its volume, to 0.003 eV/Å, and found its force constants by perturbation theory, at 500 eV and Γ. They were interpolated to 4×4×4 wavevectors, with the long-ranged forces of the Born charges. A mode's diffusivity sums its couplings to the others by the heat flux, and we gave that sum's delta function a Gaussian's standard deviation of 1 meV, which is four spacings of the lower half of the modes. The modes have Bose–Einstein statistics, and the structure is frozen at every temperature. Anharmonicity, the long free paths of sound waves, any electrons' heat and a film's interfaces are left out.", "known_error": "It usually reads low, and it failed its check on films. For about 55 bulk oxide glasses at room temperature, it gave a median 0.8 of the measured value, and 0.65 to 1.1 for eight in ten. About a quarter of those were measured as diffusivities, which we multiplied by our own heat capacities. For 19 oxide and nitride films the median was 0.8 too, but that range was 0.5 to 1.6, and it predicted the changes between one laboratory's films no better than assuming none. In–Zn and In–Ga–Zn oxides read 0.45 to 0.75, and no oxide of Hf or Zr could be checked. Other temperatures are nearly unchecked, and the cold values can be much lower still, as Si₃N₄'s was at 100 K.", "at_300_k_w_per_m_k": 0.836, "along_x_y_and_z_at_300_k_w_per_m_k": [0.863, 0.827, 0.818], "by_temperature_w_per_m_k": {"100 K": 0.464, "150 K": 0.614, "200 K": 0.717, "250 K": 0.788, "300 K": 0.836, "400 K": 0.894, "500 K": 0.926, "600 K": 0.944}}, "dielectric_response": {"method": "Perturbation theory in r²SCAN+rVV10 by our DFT code, on a shifted 2×2×2 mesh, with the ions' part from the harmonic modes at Γ. One soft mode can dominate that part in a cell.", "known_error": "These weren't themselves checked against measurements. In 356 oxide cells both constants were a median 2% above those of a method in VASP, whose static constant erred by about 25% against measured oxides. That one was 1.6 to 1.8 times too high for five of nine films with much La or Zr, and only 0.4 to 0.6 of the four highest measured constants, those of Nb₂O₅, SrTa₂O₆, LaLuO₃ and a bismuth borate.", "electronic_dielectric_constant": 4.46, "static_dielectric_constant": 15.2, "mean_born_charges_e": {"In": 3.31, "O": -2.1, "Sn": 4.05, "Zn": 2.17}}, "notes_on_the_results": {"remarks": ["1 of the 6 melts showed Bragg peaks at first, and ended amorphous only when cooled again, faster."]}, "run_times": ["r²SCAN+rVV10 relaxation, perturbation theory with a field and Allen–Feldman sums in our DFT code (99 atoms): 637 s on 16 vCPUs (AMD EPYC)."]}